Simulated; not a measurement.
{"formula": "BaAuAl2", "space_group": "Cmcm", "property": "relaxed structure and formation energy", "method": {"name": "r²SCAN", "program": "our DFT code", "known_error": "On alloys and other crystals with few anions or none in our tests, it missed measured formation enthalpies by 0.05 eV per atom and volumes by 1.5% on average. Its competing phases and elements may have used any of our builds. Put on one zero, their energies agreed within 0.13 meV per atom in nine of ten, but about one magnetic run in fifty ended in another state."}, "notes": ["A learned potential took the relaxation's first steps, and DFT finished it. No distortion of lower symmetry was looked for, except any that an order of spins or orbitals brings, so the crystal may be unstable against one.", "The values with spin–orbit coupling rest on a further run, with no atom moved. All the others leave it out. In our tests on six compounds, our DFT code and VASP differed by 0.01 eV per atom on average in the coupling's effect on the formation energy.", "The hull is built from a list of measured and predicted phases of these elements, in the same method. Most of those were relaxed by a learned potential and then loosely by DFT, which in a few left the potential's cell as it was.", "In our tests the cohesive energies of 22 transition metals missed by 0.4 eV per atom on average, and a compound carries its elements' errors in proportion.", "The states at the Fermi level are averaged over about 0.1 eV.", "The formation energy is relative to bcc Ba, fcc Au and fcc Al.", "Our list of phases has no other structure of this formula, so none was compared."], "structure": {"cell": {"a": 4.327, "b": 12.662, "c": 7.417}, "sites": [["Ba", "4c", 0, 0.046, 0.25], ["Au", "4c", 0, 0.7742, 0.25], ["Al", "8f", 0, 0.3174, 0.0635]], "relaxed_in": "r²SCAN", "before_relaxation": {"source": "a calculated one from the Alexandria database", "space_group": "Cmcm", "cell": {"a": 4.348, "b": 12.695, "c": 7.464}, "sites": [["Ba", "4c", 0, 0.0475, 0.25], ["Au", "4c", 0, 0.7746, 0.25], ["Al", "8f", 0, 0.3206, 0.0625]]}}, "values": {"formation_energy_eV_per_atom": -0.573, "energy_above_hull_meV_per_atom": 0, "cohesive_energy_eV_per_atom": 3.73, "band_gap_eV": 0.0, "states_at_fermi_level_per_eV_per_atom": 0.41, "unenhanced_sommerfeld_coefficient_mJ_per_K2_per_mol_of_atoms": 0.97, "density_g_per_cm3": 6.35, "volume_Å3_per_atom": 25.4, "magnetic_order": "none", "formation_energy_with_spin_orbit_eV_per_atom": -0.6, "band_gap_with_spin_orbit_eV": 0.0, "states_at_fermi_level_with_spin_orbit_per_eV_per_atom": 0.41, "dimensions_of_bonding": 3, "is_polar": false, "nearest_neighbours_Å": {"Au–Al": 2.6, "Ba–Au": 3.44}, "neighbours": {"Ba": "3 Au (1 at 3.44 and 2 at 3.61 Å), 10 Al (4 at 3.62, 2 at 3.71 and 4 at 3.87 Å) and 4 Ba (2 at 3.89 and 2 at 4.33 Å)", "Au": "6 Al (2 at 2.60 and 4 at 2.63 Å) and 3 Ba (1 at 3.44 and 2 at 3.61 Å)", "Al": "3 Au (1 at 2.60 and 2 at 2.63 Å), 3 Al (1 at 2.77 and 2 at 2.91 Å) and 5 Ba (2 at 3.62, 1 at 3.71 and 2 at 3.87 Å)"}, "lowest_mixture_of_other_formulas": [{"formula": "BaAuAl3", "space_group": "I4mm", "share_of_atoms": 0.625, "formation_energy_eV_per_atom": -0.497, "structure_is_by_analogy": true}, {"formula": "BaAuAl", "space_group": "P2_13", "share_of_atoms": 0.375, "formation_energy_eV_per_atom": -0.702, "structure_is_from": "OQMD"}], "energy_above_that_mixture_meV_per_atom": 0}, "notes_on_the_results": {"notes": ["The relaxed crystal is itself among the listed phases, one from Alexandria.", "No moments survive from a start with parallel spins."]}, "run_times": {"relaxation_and_ground_state": ["The learned potential PET-MAD, first guess at the structure, which DFT may not use (8 atoms): 15 s on 4 vCPUs (AMD EPYC).", "Our DFT code, r²SCAN single point, 4 runs (8 atoms): from 9 s (162 k-points, light settings) to 19 s (432 k-points) on 4 vCPUs (AMD EPYC), summing to 55 s.", "Our DFT code, r²SCAN relaxation, 2 runs (8 atoms, 4 steps): 9 s (192 k-points) and 12 s (432 k-points) on 16 vCPUs (AMD EPYC).", "Our DFT code, r²SCAN single point with band energies (8 atoms, 240 k-points, bands at 208 k-points): 9 s on 16 vCPUs (AMD EPYC).", "Our DFT code, r²SCAN single point with density of states (8 atoms, 96 k-points, 768-point k-mesh for the density of states): 17 s on 4 vCPUs (AMD EPYC).", "Our DFT code, r²SCAN+SOC single point with density of states (8 atoms, 96 k-points, 768-point k-mesh for the density of states): 19 s on 16 vCPUs (AMD EPYC).", "Together these used 19 vCPU-minutes."]}}